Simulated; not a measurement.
{"material": "amorphous Si₆₁B₃₃H₆ at 2.066 g/cm³", "nominal_atomic_percent": {"B": 33.0, "H": 6.0, "Si": 61.0}, "how_its_cells_were_made": "Learned potentials (NEPs) cooled 6 melts of about 104 atoms (starting temperature 2300 to 2800 K) at 5 to 6.1 K/ps, at the stated density. Of several coolings of each, the amorphous one of lowest energy was annealed by the learned potential PET-MAD. The amorphous ones were 6 from NEP89. VASP, in r²SCAN+rVV10 without spin, then relaxed each glass's atoms at 0 K. Springs hindered gas molecules from forming while it was hot, and where there is Si they also hinder any O from bonding to C or H. The density is an input. So fast a quench leaves far more dangling bonds than a real film has, and the composition may really crystallise or unmix.", "cell": "Number 3 of 6. One cell's values scatter about the glass's.", "atoms_in_the_cell": {"B": 34, "H": 6, "Si": 63}, "structure": {"method": "A learned potential's quench, last relaxed in r²SCAN+rVV10 by our DFT code.", "cubic_cell_side_angstrom": 11.987, "positions_angstrom": {"B": [[8.81, 8.56, 5.22], [10.26, 8.3, 8.23], [1.34, 0.25, 7.58], [11.12, 9.34, 0.54], [9.04, 11.62, 6.46], [8.31, 11.51, 11.45], [10.37, 0.71, 6.99], [2.95, 1.29, 4.57], [11.94, 8.0, 7.51], [5.87, 7.42, 7.26], [6.43, 4.18, 9.01], [1.32, 8.77, 8.34], [10.28, 6.68, 3.46], [10.36, 7.58, 4.93], [10.09, 9.26, 9.64], [10.99, 6.75, 8.57], [3.89, 5.55, 8.04], [6.41, 5.93, 6.53], [4.71, 4.56, 9.21], [4.39, 7.24, 8.13], [7.26, 4.94, 7.69], [6.04, 7.13, 9.15], [7.36, 6.74, 7.82], [10.68, 8.82, 11.09], [11.7, 11.93, 7.97], [11.25, 3.36, 8.99], [5.4, 4.6, 7.42], [4.37, 6.29, 9.58], [5.87, 5.5, 10.12], [8.82, 7.06, 4.33], [11.8, 7.44, 5.87], [10.21, 7.6, 9.85], [7.4, 5.73, 9.28], [4.71, 6.24, 6.7]], "H": [[3.86, 0.76, 3.98], [5.16, 3.62, 6.76], [7.21, 11.63, 11.96], [3.24, 1.88, 5.6], [4.08, 3.68, 9.71], [5.98, 8.46, 6.69]], "Si": [[2.27, 11.59, 5.88], [6.38, 8.2, 0.55], [11.92, 9.15, 4.45], [3.91, 6.57, 4.91], [9.19, 2.95, 0.09], [10.24, 11.59, 2.8], [4.43, 10.2, 9.93], [8.26, 10.17, 10.0], [0.94, 6.89, 9.11], [7.84, 10.49, 7.72], [11.33, 1.65, 5.35], [0.88, 2.39, 1.55], [5.67, 11.35, 7.02], [3.02, 9.34, 11.76], [11.17, 4.96, 3.03], [6.93, 2.08, 9.13], [8.56, 8.29, 7.19], [1.25, 3.28, 9.31], [6.54, 4.02, 3.47], [7.62, 5.55, 4.94], [7.59, 2.11, 4.5], [10.73, 4.84, 7.71], [11.35, 8.27, 2.26], [0.51, 5.42, 6.21], [2.28, 2.95, 3.54], [2.02, 5.74, 0.45], [10.53, 1.52, 8.97], [1.55, 7.02, 4.57], [9.47, 10.63, 0.83], [4.89, 0.47, 8.98], [8.92, 7.41, 2.26], [6.35, 8.81, 10.26], [4.85, 8.67, 4.13], [0.51, 0.06, 1.94], [8.44, 1.64, 7.11], [4.14, 4.63, 3.48], [0.37, 3.73, 4.68], [10.6, 3.01, 1.94], [3.98, 10.02, 6.03], [0.83, 6.45, 2.35], [3.31, 8.97, 8.09], [7.32, 3.97, 1.18], [2.77, 7.16, 10.73], [8.71, 1.23, 10.55], [9.72, 1.71, 3.62], [8.73, 4.11, 6.56], [2.49, 1.18, 8.93], [11.7, 9.96, 8.59], [9.09, 6.05, 10.48], [8.01, 6.21, 0.57], [1.04, 0.39, 4.2], [0.82, 10.46, 0.11], [4.06, 5.93, 1.51], [10.63, 4.25, 10.74], [0.91, 3.85, 11.62], [5.8, 5.29, 0.11], [1.99, 5.08, 7.99], [9.88, 10.37, 4.95], [7.22, 11.93, 5.35], [7.83, 9.4, 1.94], [0.7, 11.92, 9.94], [4.29, 8.34, 1.69], [7.24, 9.49, 4.22]]}}, "density": {"method": "It's an input.", "g_per_cm3": 2.07}, "pressure": {"method": "The static pressure at that density, in r²SCAN+rVV10 by our DFT code.", "known_error": "It was within 1.5 GPa of VASP's in 19 films. It depends on the quench, and isn't a prediction of a deposited film's stress.", "gpa": -3.2}, "thermal_conductivity": {"method": "Calculated by the harmonic theory of Allen and Feldman, in r²SCAN+rVV10 without spin, by our plane-wave PAW DFT code. That relaxed the cell's atoms again at its volume, to 0.003 eV/Å, and found its force constants by perturbation theory, at 500 eV and the k-point (¼, ¼, ¼). They were interpolated to 4×4×4 wavevectors. The long-ranged forces of the Born charges are left out in this cell, where the filled and empty levels at that k-point, which may be a defect's, lie within 0.5 eV, and the levels there are smeared by 0.05 eV. A mode's diffusivity sums its couplings to the others by the heat flux, and we gave that sum's delta function a Gaussian's standard deviation of 1.3 meV, which is four spacings of the lower half of the modes. The modes have Bose–Einstein statistics, and the structure is frozen at every temperature. Anharmonicity, the long free paths of sound waves, any electrons' heat and a film's interfaces are left out.", "known_error": "It failed its check, and can read far too low. For 17 films of silicon nitride, silicon and carbon at room temperature, it gave a median 0.7 of the measured value, and 0.4 to 1.0 for eight in ten. It told them apart no better than one constant does. Hydrogenated silicon came out at a third of the measured value, and a bulk diamond-like carbon at under a tenth. Three carbon films read 0.8 to 1.5 at room temperature, and 0.4 to 0.9 at 100 K.", "cautions": ["Some of these results are doubtful; see the notes after them."], "at_300_k_w_per_m_k": 0.617, "along_x_y_and_z_at_300_k_w_per_m_k": [0.636, 0.545, 0.67], "by_temperature_w_per_m_k": {"100 K": 0.358, "150 K": 0.48, "200 K": 0.55, "250 K": 0.591, "300 K": 0.617, "400 K": 0.646, "500 K": 0.66, "600 K": 0.668}, "notes_on_the_results": {"cautions": ["In this cell, halving or doubling the Gaussian changes the value at 100 K by 12%."]}}, "run_times": ["r²SCAN+rVV10 relaxation, perturbation theory and Allen–Feldman sums in our DFT code (103 atoms): 638 s on 16 vCPUs (AMD EPYC)."]}